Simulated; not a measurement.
{"formula": "NaLu(CO3)2", "space_group": "C2/c", "property": "band gap", "method": {"name": "HSE06, without phonons or spin–orbit coupling, but for the values that name the coupling", "program": "dft"}, "notes": ["HSE06's band edges were sought on its k-mesh, at points where the ground state's bands lie at or near their edges, and where its own levels pointed to a narrower gap. So a place that symmetry doesn't fix is usually taken from those bands, and is only rough.", "Coordinates of k are in the reciprocal axes of the conventional cell."], "caution": "The crystal's structure or ground state is in some doubt; see the notes after the results.", "structure": {"cell": {"a": 8.147, "b": 9.764, "c": 6.345, "beta": 106.91}, "sites": [["Na", "4e", 0, 0.1244, 0.25], ["Lu", "4e", 0, 0.677, 0.25], ["C", "8f", 0.2305, 0.4035, 0.239], ["O", "8f", 0.1216, 0.3239, 0.1088], ["O", "8f", 0.1287, 0.1464, 0.6366], ["O", "8f", 0.203, 0.4677, 0.7447]], "relaxed_in": "r²SCAN", "starting_structure": "a guess, made by putting other elements into another crystal's structure, and relaxing or resizing it with learned potentials"}, "values": {"band_gap_eV": 6.68, "gap_type": "indirect", "valence_top_at": "near k = (0.17, 0, 0.38)", "conduction_bottom_at": "near k = (0.61, 0, −0.58)", "least_direct_gap_eV": 6.75, "least_direct_gap_at": "near k = (0.52, 0, −0.57)", "band_gap_with_spin_orbit_eV": 6.66}, "ground_state": {"method": "r²SCAN", "program": "dft", "energy_above_hull_meV_per_atom": 0, "band_gap_eV": 5.33, "magnetic_order": "none"}, "notes_on_the_results": {"notes": ["The gap with spin–orbit coupling is HSE06's, less the 0.02 eV that the coupling takes from the gap in r²SCAN on this structure.", "The remaining notes are on the crystal's structure and ground state.", "Learned potentials relaxed some other structures of this formula and put them higher, and DFT didn't calculate them, so one may still be lower."], "on_the_method": {"known_error": "In our tests on 19 crystals other than halides to which it gave over 6 eV, HSE06 missed the measured gap, mostly an edge of absorption, by 0.65 eV on average, and was usually too narrow."}}, "run_times": {"this_property": ["HSE06 single point with band energies (20 atoms, 3×3×3 k-mesh, bands at 8 k-points): 18 s on 16 vCPUs (AMD EPYC).", "r²SCAN+SOC single point with band energies (20 atoms, 40 k-points, with a search for the band edges over many further k-points): 16 s on 16 vCPUs (AMD EPYC).", "Together these used 9.1 vCPU-minutes.", "Of these, the runs added for a study of the band edges with spin–orbit coupling (methods run: r²SCAN+SOC) used 4.3 vCPU-minutes.", "A calculation may also rest on runs that weren't added for it."]}}